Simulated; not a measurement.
{"formula": "Ag0.633Cu0.367AlO2", "space_group": "R-3m", "property": "random alloy", "of": {"alloy": "Ag1-xCuxAlO2", "x": 0.367}, "method": {"name": "r²SCAN on a special quasirandom cell of 120 atoms, at 0 K and without the entropy of mixing; the gap is HSE06's without spin–orbit coupling, self-consistent on one k-point, plus what a dense mesh adds in the end members, and with degenerate band edges averaged", "program": "The DFT code, and icet 4.0 for the arrangement", "known_error": "In our tests on 80 compounds of Cu or Ag, HSE06 missed the measured gap by 0.35 eV on average, and was usually too narrow."}, "notes": ["The distances are means over each shared site's 2 nearest atoms.", "The formation energy is relative to fcc Ag, fcc Cu, fcc Al and O₂ molecules.", "r²SCAN binds monovalent Cu in oxides too weakly against divalent Cu and the metal, by about 0.1 eV for each Cu atom in our test against measurement. So it makes Cu₂O unstable against CuO and Cu, though the real one is stable.", "Coordinates of k are in the reciprocal axes of the conventional cell."], "values": {"band_gap_eV": 2.92, "band_gap_with_spin_orbit_eV": 2.91, "gap_type": null, "bowing_at_this_x_eV": null, "end_members_gaps_in_this_structure_eV": {"AgAlO2": 2.8, "CuAlO2": 3.5}, "mixing_energy_meV_per_atom": 12.4, "interaction_parameter_eV_per_shared_site": 0.213, "formation_energy_eV_per_atom": -2.208, "density_g_per_cm3": 5.9, "volume_Å3_per_atom": 10.59, "volume_above_vegards_law_percent": -0.1, "mean_nearest_neighbour_distances_Å": {"Ag–O": 2.08, "Cu–O": 1.92}}, "structure": {"cell": {"a": 2.865, "c": 17.874}, "sites": [[{"Ag": 0.633, "Cu": 0.367}, "3a", 0, 0, 0], ["Al", "3b", 0, 0, 0.5], ["O", "6c", 0, 0, 0.113]], "relaxed_in": "r²SCAN", "starting_structure": "one between the relaxed AgAlO2 and CuAlO2, both begun in the structure of AgAlO2, which is a calculated one from the Materials Cloud three-dimensional crystals database, as copied in the data set Massive Atomic Diversity"}, "ground_state": {"method": "r²SCAN", "program": "dft", "energy_above_hull_meV_per_atom": 31}, "notes_on_the_results": {"notes": ["The valence top has only 42% of its weight at zone-boundary point k = (0, 0.5, 1), unlike an end member's, so the gap counts as neither direct nor indirect. It may be narrower in a larger cell.", "The bowing has no value, since a band edge is unlike the end members'. Taken as they stand, the gaps would give 0.72 eV.", "That figure is of the gap from zone-boundary point k = (0, 0.5, 1) to Γ, which is 2.81 eV in AgAlO2 and 3.55 in CuAlO2.", "Among measured and predicted phases the hull is of Al2O3 (R-3c), AgAlO2 (P6_3/mmc), CuO (C2/c) and Ag, and lies 19 meV per atom below the end members in this structure, from which the mixing energy is taken.", "The structure is the supercell's average, in AgAlO2's symmetry, and the atoms lie up to 0.15 Å from its sites. A learned potential took the relaxation's first steps, and DFT finished it."]}, "run_times": {"this_property": ["r²SCAN single point, 3 runs (4 atoms): from 5 s (1,024 k-points) to 6 s (240 k-points) on 4 vCPUs (AMD EPYC), summing to 17 s.", "r²SCAN relaxation (4 atoms, 256 k-points, 5 steps): 5 s on 4 vCPUs (AMD EPYC).", "r²SCAN single point with band energies, 2 runs (4 atoms, 256 k-points): 4 s (bands at 155 k-points) and 4 s (bands at 28 k-points) on 4 vCPUs (AMD EPYC).", "The learned potential PET-MAD, first guess at the structure, which DFT may not use (4 atoms): 14 s on 4 vCPUs (Intel Xeon).", "r²SCAN single point, 3 runs (4 atoms): from 3 s (240 k-points) to 4 s (1,323 k-points) on 4 vCPUs (AMD EPYC), summing to 11 s.", "r²SCAN relaxation (4 atoms, 256 k-points, 6 steps): 4 s on 4 vCPUs (AMD EPYC).", "r²SCAN relaxation (120 atoms, 2×2×2 k-mesh, 4 steps): 66 s on 16 vCPUs (Intel Xeon).", "r²SCAN single point with band energies, 4 runs (4 atoms): from 2 s (30 k-points, bands at 7 k-points) to 3 s (256 k-points, bands at 50 k-points) on 4 vCPUs (AMD EPYC), summing to 10 s.", "r²SCAN single point with band energies (120 atoms, 1 k-point, bands at 25 k-points): 1.9 min on 16 vCPUs (AMD EPYC).", "The learned potential PET-MAD, relaxations of the shaken end members, with the choice of their supercell (120 atoms): 45 s on 4 vCPUs (AMD EPYC).", "HSE06 single point with band energies, 4 runs (4 atoms, bands at 7 k-points): from 8 s (256 k-points) to 8 s (30 k-points) on 16 vCPUs (Intel Xeon), summing to 32 s.", "icet and the learned potential PET-MAD, search for a special quasirandom structure, and its relaxation to start DFT from (120 atoms): 46 s on 4 vCPUs (AMD EPYC).", "r²SCAN+SOC single point with band energies, 2 runs (4 atoms, 30 k-points, bands at 7 k-points): 3 s each on 4 vCPUs (AMD EPYC).", "HSE06 single point with unfolded bands (120 atoms, 1 k-point, bands at 7 k-points): 76 min on 16 vCPUs (Intel Xeon).", "Together these used 21 vCPU-hours.", "Its runs, timed or not, include those on its pure end members."]}}